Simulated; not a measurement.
{"formula": "LaCe2Pd4Ge2Si2", "space_group": "Immm", "property": "electric field gradients and quadrupole couplings", "method": {"name": "r²SCAN", "program": "our DFT code", "known_error": "In our tests on 74 crystals, none a known magnet or with a U, 83 quadrupole couplings lay typically 10% from the measured ones, but small ones can be far off, and in four salts with nearly degenerate d orbitals Fe's Mössbauer splittings were mostly 1.6 to 3 times too large."}, "notes": ["The gradients are for atoms at rest. Vzz is the tensor's principal value of largest size. A coupling is the size of eQVzz/h, for the isotope's tabulated quadrupole moment Q (Stone, IAEA, INDC(NDS)-0833, 2021). A site's number counts its element's sites in the structure's order.", "Spin–orbit coupling is left out, which can move the gradients at and beside Ce. In our tests it moved some heavy elements' by next to nothing, and Bi's in Bi₂Se₃ by over half.", "The gradients are those of the magnetic state, whose order, uneven filling of the orbitals or slight distortion can give a site a gradient or an asymmetry that the structure's symmetry forbids. Where it makes a site's atoms differ, the largest is given. An NQR line leaves out the hyperfine field of that order, which would split it.", "The remaining notes are on the crystal's structure and ground state.", "r²SCAN leaves the 4f electron of trivalent Ce at the Fermi level, which can make an insulator a metal. A partly filled 4f shell has several states in r²SCAN, and a calculation can end in one that is up to 0.1 eV per atom above the lowest.", "r²SCAN can give a metal moments that are too large, or that the real one lacks, and can choose the wrong order."], "caution": "Some of these results are doubtful; see the notes after them.", "structure": {"cell": {"a": 4.202, "b": 4.328, "c": 24.771}, "sites": [["La", "2a", 0, 0, 0], ["Ce", "4j", 0.5, 0, 0.3519], ["Pd", "4i", 0, 0, 0.2491], ["Pd", "4j", 0.5, 0, 0.1028], ["Ge", "4i", 0, 0, 0.4488], ["Si", "4j", 0.5, 0, 0.1996]], "relaxed_in": "r²SCAN", "starting_structure": "a calculated one from the Open Quantum Materials Database"}, "values": {"sites": {"La": {"Vzz_1e21_V_per_m2": 2.28, "asymmetry": 0.43, "Vzz_axis": "along c", "isotope": "139La", "quadrupole_coupling_size_MHz": 11.3, "highest_NQR_line_MHz": 2.38}, "Ce": {"Vzz_1e21_V_per_m2": null}, "Pd1": {"Vzz_1e21_V_per_m2": 1.79, "asymmetry": 0.2, "isotope": "105Pd", "quadrupole_coupling_size_MHz": 28.5, "highest_NQR_line_MHz": 8.48}, "Pd2": {"Vzz_1e21_V_per_m2": 16.4, "asymmetry": 0.16, "isotope": "105Pd", "quadrupole_coupling_size_MHz": 262, "highest_NQR_line_MHz": 78.3}, "Ge": {"Vzz_1e21_V_per_m2": 7.39, "asymmetry": 0.18, "isotope": "73Ge", "quadrupole_coupling_size_MHz": 35.0, "highest_NQR_line_MHz": 5.82}, "Si": {"Vzz_1e21_V_per_m2": 0.92, "asymmetry": 0.64}}}, "ground_state": {"method": "r²SCAN", "program": "our DFT code", "energy_above_hull_meV_per_atom": 4, "magnetic_order": "antiferromagnetic", "kind_of_order_is_decided_in_this_method": false}, "notes_on_the_results": {"notes": ["In 10²¹ V/m², Vzz comes out as −3.39 (asymmetry 0.05) at Ce. That isn't given as a value, since the f shell may be partly filled, and this calculation can't be relied on for which of its orbitals are filled.", "The gradient at Pd1 and Pd2 is what is left of large parts that cancel. In our repeats of gradients over 0.3 × 10²¹ V/m² that passed our other checks, our DFT code's and VASP's sizes differed by over a quarter at 3 of 36 sites of Pd and 12 of 55 of Pt.", "At Pd1, Pd2, Ge and Si, a coarser mesh of k-points may change the gradient by up to a quarter, or by 0.04 × 10²¹ V/m² where it is small.", "The remaining notes are on the crystal's structure and ground state.", "The magnetic order is undecided, since the lowest states are too close to rank with confidence."]}, "run_times": {"this_property": ["Our DFT code, r²SCAN single point with electric field gradients, 2 runs (22 atoms, spin-polarised): 2.8 min (432 k-points) and 4.5 min (252 k-points) on 16 vCPUs."]}}